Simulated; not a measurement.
{"formula": "C2H9NO6P2", "space_group": "P-1", "property": "band gap under pressure", "method": {"name": "r²SCAN+rVV10, from cells of slightly less and more volume with the shape and atoms relaxed, at 0 K", "program": "dft", "known_error": "In our tests of r²SCAN on nine mostly stiff crystals without moments, the gap's dE/d ln V was on average 1.0 eV from the measured one and its dE/dP 7 meV per GPa, though a soft crystal's error per GPa can be many times that."}, "notes": ["Its molecules, chains or layers are only weakly bound to one another, so the modulus, and any slope per GPa, is rough.", "The remaining notes are on the crystal's structure and ground state.", "The gap in r²SCAN+rVV10 is typically 20 to 30% too narrow, by our tests."], "structure": {"cell": {"a": 5.51, "b": 5.865, "c": 11.196, "alpha": 83.16, "beta": 82.23, "gamma": 76.93}, "sites": [["C", "2i", 0.1104, 0.8265, 0.6396], ["C", "2i", 0.2004, 0.6448, 0.7425], ["H", "1a", 0, 0, 0], ["H", "1e", 0.5, 0.5, 0], ["H", "2i", 0.0352, 0.3953, 0.8621], ["H", "2i", 0.0524, 0.0443, 0.3267], ["H", "2i", 0.0585, 0.7421, 0.5678], ["H", "2i", 0.0633, 0.5517, 0.2752], ["H", "2i", 0.1695, 0.3561, 0.1774], ["H", "2i", 0.2585, 0.9181, 0.6023], ["H", "2i", 0.338, 0.3536, 0.5138], ["H", "2i", 0.4543, 0.9288, 0.1956], ["P", "2i", 0.2852, 0.7785, 0.8684], ["P", "2i", 0.4631, 0.4199, 0.6812], ["O", "2i", 0.075, 0.9924, 0.8942], ["O", "2i", 0.2933, 0.5894, 0.9749], ["O", "2i", 0.3391, 0.2846, 0.6029], ["O", "2i", 0.3368, 0.4668, 0.3889], ["O", "2i", 0.4427, 0.7457, 0.2108], ["O", "2i", 0.4624, 0.1579, 0.1742], ["N", "2i", 0.0091, 0.4772, 0.2073]], "relaxed_in": "r²SCAN+rVV10", "starting_structure": "a measured one from the Crystallography Open Database"}, "values": {"gap_slope_with_pressure_meV_per_GPa": 122, "gap_slope_with_log_volume_eV": -3.18, "least_direct_gap_slope_with_log_volume_eV": -2.92, "hydrostatic_bulk_modulus_GPa": 26.0}, "ground_state": {"method": "r²SCAN+rVV10", "program": "dft", "energy_above_hull_meV_per_atom": 76, "band_gap_eV": 6.35, "magnetic_order": "none"}, "notes_on_the_results": {"notes": ["With 2% less and more volume (steps of 0.02 in ln V), and the shape and atoms relaxed, the pressure changes by +0.57 and −0.47 GPa, which is a bulk modulus of 26.0 GPa. Each 1% of volume changes a by 0.24%, b by 0.59% and c by 0.24%, and the angles too.", "The r²SCAN+rVV10 gap changes by +62 meV when squeezed and by −65 meV when stretched, so dE/d ln V is −3.18 eV and dE/dP is 122.2 meV per GPa.", "The least direct gap changes by +60 meV when squeezed and by −57 meV when stretched, so its dE/d ln V is −2.92 eV and its dE/dP is 112.2 meV per GPa."]}, "run_times": {"this_property": ["r²SCAN+rVV10 relaxation in a fixed cell, 11 runs (40 atoms, 140 k-points): from 23 s (1 step) to 62 s (8 steps) on 16 vCPUs (AMD EPYC), summing to 8.8 min.", "r²SCAN+rVV10 single point with band energies, 3 runs (40 atoms, 32 k-points, bands at 56 k-points): 11 to 16 s each on 16 vCPUs (AMD EPYC), summing to 40 s.", "Together these used 2.5 vCPU-hours."]}}